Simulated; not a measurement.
{"material": "amorphous Al₇₅Hf₁₀Zr₁₀Si₅ oxide", "nominal_atomic_percent": {"Al": 28.57, "Hf": 3.81, "O": 61.9, "Si": 1.9, "Zr": 3.81}, "how_its_cells_were_made": "The learned potential PET-MAD-S 1.6 cooled 6 melts of about 98 atoms (starting temperature 3200 to 3500 K) at 70 to 76 K/ps, with its pressure corrected to DFT's, to 45% of their starting temperature, and then to 300 K in a few ps. VASP, in r²SCAN+rVV10 without spin, then relaxed each glass's atoms and volume at 0 K. Springs kept the hot anions from pairing. So fast a quench leaves more disorder than a real glass has, and the composition may really crystallise or unmix.", "cell": "Number 2 of 6. One cell's values scatter about the glass's.", "atoms_in_the_cell": {"Al": 28, "Hf": 3, "O": 60, "Si": 2, "Zr": 4}, "structure": {"method": "A learned potential's quench, last relaxed in r²SCAN+rVV10 by our DFT code.", "cubic_cell_side_angstrom": 10.245, "positions_angstrom": {"Al": [[4.13, 9.64, 1.48], [6.96, 3.9, 1.93], [9.61, 5.62, 3.39], [5.14, 3.59, 9.56], [1.34, 0.51, 2.63], [9.19, 4.31, 8.93], [1.88, 3.75, 9.66], [6.75, 4.58, 4.49], [9.97, 7.18, 8.36], [5.95, 7.53, 3.55], [1.07, 4.79, 6.55], [2.66, 7.32, 6.58], [5.39, 8.56, 6.19], [7.44, 1.66, 8.81], [7.35, 0.6, 1.83], [0.08, 1.87, 0.05], [0.5, 6.23, 0.47], [5.05, 6.76, 8.75], [1.88, 4.49, 3.86], [8.36, 3.16, 6.66], [4.6, 1.43, 6.2], [7.68, 8.9, 9.75], [7.24, 6.33, 6.37], [10.14, 7.22, 5.6], [2.13, 0.96, 8.26], [1.73, 1.83, 5.38], [2.5, 8.5, 9.65], [5.06, 0.39, 8.71]], "Hf": [[9.11, 8.49, 2.62], [9.79, 0.04, 7.63], [7.53, 0.31, 5.28]], "O": [[5.61, 10.15, 6.93], [1.0, 6.61, 7.19], [1.89, 5.2, 0.56], [9.14, 1.15, 9.28], [5.81, 1.35, 4.84], [9.03, 8.68, 8.65], [8.31, 9.56, 1.01], [4.85, 6.14, 0.17], [3.48, 7.59, 8.3], [6.01, 7.26, 7.28], [1.73, 3.56, 5.37], [9.19, 9.5, 5.95], [5.59, 0.58, 1.93], [7.37, 5.27, 0.88], [5.37, 6.07, 2.44], [0.04, 3.6, 10.07], [0.75, 1.39, 4.03], [8.24, 0.17, 3.36], [0.98, 7.55, 9.7], [3.18, 3.5, 3.0], [8.85, 6.84, 6.83], [9.84, 4.02, 7.26], [0.41, 5.56, 4.93], [3.7, 1.07, 7.7], [0.15, 1.33, 1.66], [5.93, 3.49, 3.45], [4.45, 3.22, 6.35], [3.17, 5.62, 6.18], [0.81, 9.09, 2.88], [3.51, 3.58, 10.15], [3.32, 1.23, 4.94], [6.54, 8.78, 4.86], [2.25, 4.13, 7.9], [4.87, 4.92, 8.24], [8.55, 2.37, 5.01], [2.58, 6.02, 3.17], [1.69, 1.89, 9.63], [2.79, 8.37, 1.23], [8.17, 4.53, 3.34], [8.02, 1.34, 7.11], [9.93, 6.67, 1.95], [5.68, 2.09, 8.88], [4.05, 9.76, 9.89], [7.33, 4.51, 6.16], [1.48, 8.0, 5.25], [9.45, 5.92, 9.45], [7.89, 2.32, 1.73], [1.02, 1.31, 6.9], [7.15, 7.62, 2.2], [9.03, 7.25, 4.18], [0.38, 4.11, 2.91], [7.78, 3.41, 8.56], [4.56, 8.56, 2.97], [3.05, 0.61, 2.32], [6.6, 7.53, 9.91], [6.37, 6.27, 4.79], [6.75, 0.04, 9.3], [3.88, 8.11, 5.49], [5.49, 3.57, 1.05], [1.44, 9.63, 8.51]], "Si": [[3.74, 4.42, 7.11], [6.36, 6.53, 1.06]], "Zr": [[4.53, 1.92, 3.28], [9.42, 2.52, 3.22], [2.64, 7.99, 3.47], [3.76, 4.94, 1.54]]}}, "density": {"method": "The volume that VASP's r²SCAN+rVV10 gave after the learned potential's quench.", "known_error": "It was 4% from the measured density (root mean square) in 45 oxide glasses and dense films.", "g_per_cm3": 4.13}, "thermal_conductivity": {"method": "Calculated by the harmonic theory of Allen and Feldman, in r²SCAN+rVV10 without spin, by our plane-wave PAW DFT code. That relaxed the cell's atoms again at its volume, to 0.003 eV/Å, and found its force constants by perturbation theory, at 500 eV and Γ. They were interpolated to 4×4×4 wavevectors, with the long-ranged forces of the Born charges. A mode's diffusivity sums its couplings to the others by the heat flux, and we gave that sum's delta function a Gaussian's standard deviation of 1.5 meV, which is four spacings of the lower half of the modes. The modes have Bose–Einstein statistics, and the structure is frozen at every temperature. Anharmonicity, the long free paths of sound waves, any electrons' heat and a film's interfaces are left out.", "known_error": "It usually reads low, and it failed its check on films. For about 55 bulk oxide glasses at room temperature, it gave a median 0.8 of the measured value, and 0.65 to 1.1 for eight in ten. About a quarter of those were measured as diffusivities, which we multiplied by our own heat capacities. For 19 oxide and nitride films the median was 0.8 too, but that range was 0.5 to 1.6, and it predicted the changes between one laboratory's films no better than assuming none. In–Zn and In–Ga–Zn oxides read 0.45 to 0.75, and no oxide of Hf or Zr could be checked. Other temperatures are nearly unchecked, and the cold values can be much lower still, as Si₃N₄'s was at 100 K.", "at_300_k_w_per_m_k": 1.18, "along_x_y_and_z_at_300_k_w_per_m_k": [1.18, 1.11, 1.26], "by_temperature_w_per_m_k": {"100 K": 0.451, "150 K": 0.712, "200 K": 0.917, "250 K": 1.07, "300 K": 1.18, "400 K": 1.33, "500 K": 1.41, "600 K": 1.47}}, "dielectric_response": {"method": "Perturbation theory in r²SCAN+rVV10 by our DFT code, on a shifted 2×2×2 mesh, with the ions' part from the harmonic modes at Γ. One soft mode can dominate that part in a cell.", "known_error": "These weren't themselves checked against measurements. In 356 oxide cells both constants were a median 2% above those of a method in VASP, whose static constant erred by about 25% against measured oxides. That one was 1.6 to 1.8 times too high for five of nine films with much La or Zr, and only 0.4 to 0.6 of the four highest measured constants, those of Nb₂O₅, SrTa₂O₆, LaLuO₃ and a bismuth borate.", "electronic_dielectric_constant": 3.19, "static_dielectric_constant": 9.81, "mean_born_charges_e": {"Al": 2.84, "Hf": 4.75, "O": -1.98, "Si": 3.29, "Zr": 4.59}}, "run_times": ["r²SCAN+rVV10 relaxation, perturbation theory with a field and Allen–Feldman sums in our DFT code (97 atoms): 383 s on 16 vCPUs (AMD EPYC)."]}